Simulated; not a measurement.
{"formula": "YAu8Al2", "space_group": "C2/m", "property": "optical response and colour of a metal", "method": {"name": "r²SCAN", "program": "dft", "known_error": "In our tests on 21 metals, its reflectance near 633 nm missed the measured one by 4 percentage points in the median, but by 19 to 28 in copper, TiN and AuAl₂, and in an earlier test by 38 in VN."}, "notes": ["The spectrum is that of independent particles, without local fields or spin–orbit coupling. The free electrons' damping isn't calculated, but taken as 0.1 eV. The transitions between bands are smeared by 0.1 eV, and their lifetimes, which would smooth peaks and dips, are left out.", "A reflectance is a flat surface's at normal incidence, and the colour is that of its mirror reflection in daylight. They and ε are means over polarisations. The film is free-standing and has that mean ε, and the sunlight is AM1.5G. The sphere is far smaller than the wavelength, and a value for a range is a mean over photon energy.", "r²SCAN puts the filled d bands of Au too high, so any transitions from them begin too low, in a true metal by some tenths of an eV.", "The lowest plasmon is taken as the first energy at which ε₁ rises through zero with an ε₂ under 2, or under 5 if that zero is sharp."], "values": {"unscreened_plasma_energy_of_free_electrons_eV": 5.07, "least_unscreened_plasma_energy_over_polarisations_eV": 3.87, "polarisation_of_plasmon_and_onset": "in the direction in which the crystal conducts best", "lowest_plasmon_eV": null, "interband_onset_eV": null, "reflectance_percent": {"450 nm": 61, "550 nm": 64, "633 nm": 66, "650 nm": 66}, "permittivity_at_633_nm": {"ε1": -11, "ε2": 21}, "interband_ε2": {"0.5 eV": 72, "0.75 eV": 52, "1 eV": 48, "1.25 eV": 40, "1.5 eV": 30, "2 eV": 20, "3 eV": 9.7, "5 eV": 5.7}, "plasmonic_quality_−ε1/ε2_at_633_nm": 0.53, "colour_CIELAB": {"L*": 84, "a*": 1, "b*": 3, "C*": 3}, "sunlight_absorbed_by_an_opaque_piece_percent": 32, "daylight_through_a_10_nm_film_percent": 23, "width_of_hyperbolic_range_eV": 0.0, "absorption_of_a_small_sphere_in_water_um2_per_um3": {"400 to 700 nm": 17, "700 to 1350 nm": 3.8}, "mean_interband_ε2_from_800_to_2500_nm": 47}, "structure": {"cell": {"a": 14.01, "b": 4.244, "c": 7.574, "beta": 117.19}, "sites": [["Y", "2a", 0, 0, 0], ["Au", "4i", 0.1012, 0, 0.4707], ["Au", "4i", 0.1853, 0, 0.8961], ["Au", "4i", 0.3344, 0, 0.7071], ["Au", "4i", 0.4584, 0, 0.2643], ["Al", "4i", 0.2782, 0, 0.2965]], "relaxed_in": "r²SCAN", "starting_structure": "a calculated one from the Alexandria database"}, "ground_state": {"method": "r²SCAN", "program": "dft", "energy_above_hull_meV_per_atom": 40, "magnetic_order": "none"}, "notes_on_the_results": {"notes": ["The free electrons' plasma energy is 5.07 eV (6.2 along b, 4.9 at 27° from a and 3.9 at 54° from c). The plasmon is given for light polarised in the direction in which the crystal conducts best. That polarisation's ε₁ first rises through zero at 11.44 eV, but with an ε₂ of 2.0 that is too damped to count as a plasmon. With such a loss a zero counts only if its width is under a fifth of its energy, and this one's width is 9.37 eV. That polarisation has no plasmon up to 22 eV.", "For light polarised in the direction in which the crystal conducts best, the ε₂ of the transitions between bands is already over 1 at 0.3 eV, the lowest energy that is looked at, so no onset is given.", "At 633 nm, depending on the polarisation, the reflectance runs from 64 to 69%, a contrast of 5 points.", "The absorption of a small sphere of it in water has no strong, clear peak between 0.5 and 5 eV, but rises to 80 μm² per μm³ by 5 eV. The sphere's plasmon needs ε₁ near −3.5 and a small ε₂.", "From 0.67 eV to 1.09 eV, ε₁ is negative for one polarisation and positive for another. But to count as hyperbolic it has to be larger in size than ε₂ in both, and no such range is 0.05 eV wide. Within that stretch it comes nearest at 0.80 eV, where ε is −33 + 45i along b and 7.6 + 63i nearly perpendicular to the bc plane."]}, "run_times": {"this_property": ["r²SCAN single point with independent-particle optics (11 atoms, 300 k-points, 150-point k-mesh for the optics, 151 bands, k·p interpolation between the k-points): 26 s on 16 vCPUs (AMD EPYC)."]}}